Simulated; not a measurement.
{"formula": "Ta3RuRh2", "space_group": "P4/mmm", "property": "Bader charges", "method": {"name": "r²SCAN, with Bader's analysis of the density", "program": "our DFT code", "known_error": "In our tests on over 100 crystals, our DFT code's and VASP's mean charges of an element differed by 0.01 e in the median, and by about 0.3 e at most, in perchlorates, where our DFT code's match a calculation with all the electrons."}, "notes": ["A Bader charge is not an oxidation state: in a salt it's usually smaller, and in an alloy it also counts how the atoms share the space.", "Our own script averages the atoms' charges, and gives any maximum of the density on a bond between two like atoms of a non-metal or metalloid to those atoms.", "Electrons between the atoms, as in an electride, count as an atom's unless the density has a maximum there.", "The values leave out spin–orbit coupling."], "structure": {"cell": {"a": 2.921, "c": 11.047}, "sites": [["Ta", "1a", 0, 0, 0], ["Ta", "2g", 0, 0, 0.3394], ["Ru", "1d", 0.5, 0.5, 0.5], ["Rh", "2h", 0.5, 0.5, 0.1704]], "relaxed_in": "r²SCAN", "starting_structure": "a calculated one from the Alexandria database"}, "values": {"mean_charges_e": {"Ta": 1.13, "Ru": -1.15, "Rh": -1.12}, "mean_basin_volumes_Å3": {"Ta": 13.7, "Ru": 17.3, "Rh": 17.9}}, "ground_state": {"method": "r²SCAN", "program": "our DFT code", "energy_above_hull_meV_per_atom": 75, "magnetic_order": "none"}, "run_times": {"this_property": ["Our DFT code, r²SCAN single point with Bader charges (6 atoms, 864 k-points): 15 s on 4 vCPUs (Intel Xeon)."]}}